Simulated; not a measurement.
{"formula": "ScPdAuAl", "space_group": "F-43m", "property": "relaxed structure and formation energy", "method": {"name": "r²SCAN", "program": "our DFT code", "known_error": "On alloys and other crystals with few anions or none in our tests, it missed measured formation enthalpies by 0.05 eV per atom and volumes by 1.5% on average. Its competing phases and elements may have used any of our builds. Put on one zero, their energies agreed within 0.13 meV per atom in nine of ten, but about one magnetic run in fifty ended in another state."}, "notes": ["A learned potential took the relaxation's first steps, and DFT finished it. No distortion of lower symmetry was looked for, except any that an order of spins or orbitals brings, so the crystal may be unstable against one.", "The values with spin–orbit coupling rest on a further run, with no atom moved. All the others leave it out. In our tests on six compounds, our DFT code and VASP differed by 0.01 eV per atom on average in the coupling's effect on the formation energy.", "The hull is built from a list of measured and predicted phases of these elements, in the same method. Most of those were relaxed by a learned potential and then loosely by DFT, which in a few left the potential's cell as it was.", "In our tests the cohesive energies of 22 transition metals missed by 0.4 eV per atom on average, and a compound carries its elements' errors in proportion.", "The states at the Fermi level are averaged over about 0.1 eV.", "The formation energy is relative to hcp Sc (ferromagnetic in r²SCAN, unlike the real metal; the moments lower that metal by about 40 meV per Sc atom), fcc Pd (ferromagnetic in r²SCAN, unlike the real metal; the moments lower that metal by about 10 meV per Pd atom), fcc Au and fcc Al.", "Our list of phases has no other structure of this formula, so none was compared."], "structure": {"cell": {"a": 6.445}, "sites": [["Sc", "4a", 0, 0, 0], ["Pd", "4c", 0.25, 0.25, 0.25], ["Au", "4d", 0.75, 0.75, 0.75], ["Al", "4b", 0.5, 0.5, 0.5]], "relaxed_in": "r²SCAN", "before_relaxation": {"source": "a calculated one from the Open Quantum Materials Database", "space_group": "F-43m", "cell": {"a": 6.492}, "sites": [["Sc", "4a", 0, 0, 0], ["Pd", "4c", 0.25, 0.25, 0.25], ["Au", "4d", 0.75, 0.75, 0.75], ["Al", "4b", 0.5, 0.5, 0.5]]}}, "values": {"formation_energy_eV_per_atom": -0.841, "energy_above_hull_meV_per_atom": 60, "cohesive_energy_eV_per_atom": 4.63, "band_gap_eV": 0.0, "states_at_fermi_level_per_eV_per_atom": 0.46, "unenhanced_sommerfeld_coefficient_mJ_per_K2_per_mol_of_atoms": 1.07, "density_g_per_cm3": 9.31, "volume_Å3_per_atom": 16.73, "magnetic_order": "none", "formation_energy_with_spin_orbit_eV_per_atom": -0.856, "band_gap_with_spin_orbit_eV": 0.0, "states_at_fermi_level_with_spin_orbit_per_eV_per_atom": 0.45, "dimensions_of_bonding": 3, "is_polar": false, "nearest_neighbours_Å": {"Pd–Al": 2.79, "Sc–Au": 2.79}, "neighbours": {"Sc": "4 Au at 2.79 Å, 4 Pd at 2.79 Å and 6 Al at 3.22 Å", "Pd": "4 Al at 2.79 Å, 4 Sc at 2.79 Å and 6 Au at 3.22 Å", "Au": "4 Sc at 2.79 Å, 4 Al at 2.79 Å and 6 Pd at 3.22 Å", "Al": "4 Pd at 2.79 Å, 4 Au at 2.79 Å and 6 Sc at 3.22 Å"}, "lowest_mixture_of_other_formulas": [{"formula": "ScPd2Al", "space_group": "Fm-3m", "share_of_atoms": 0.333, "formation_energy_eV_per_atom": -0.965, "structure_is_from": "the Materials Project"}, {"formula": "ScAu2", "space_group": "I4/mmm", "share_of_atoms": 0.25, "formation_energy_eV_per_atom": -0.874, "structure_is_from": "the Materials Project"}, {"formula": "ScAuAl", "space_group": "P-62c", "share_of_atoms": 0.25, "formation_energy_eV_per_atom": -0.824, "structure_is_from": "the Materials Project"}, {"formula": "PdAl", "space_group": "P2_13", "share_of_atoms": 0.167, "formation_energy_eV_per_atom": -0.926, "structure_is_from": "the Materials Project"}], "energy_above_that_mixture_meV_per_atom": 60}, "measured": ["Measured: band gap 0 eV (LiMgPdSn type, a metal, no gap)."], "notes_on_the_results": {"notes": ["No lower state came from starting with parallel or opposed spins."]}, "run_times": {"relaxation_and_ground_state": ["The learned potential PET-MAD, first guess at the structure, which DFT may not use (4 atoms): 9 s on 4 vCPUs (AMD EPYC).", "Our DFT code, r²SCAN single point, 7 runs: from 4 s (4 atoms, 5×5×5 k-mesh, spin-polarised) to 16 s (8 atoms, 256 k-points, spin-polarised, light settings) on 4 vCPUs (AMD EPYC), summing to 60 s.", "Our DFT code, r²SCAN relaxation, 2 runs (4 atoms, 4 steps): 8 s (8×8×8 k-mesh) and 15 s (15×15×15 k-mesh) on 4 vCPUs (AMD EPYC).", "Our DFT code, r²SCAN single point with band energies (4 atoms, 9×9×9 k-mesh, bands at 132 k-points): 11 s on 4 vCPUs (AMD EPYC).", "Our DFT code, r²SCAN single point with density of states (4 atoms, 13×13×13 k-mesh): 11 s on 4 vCPUs (AMD EPYC).", "Our DFT code, r²SCAN+SOC single point with density of states (4 atoms, 13×13×13 k-mesh): 12 s on 16 vCPUs (AMD EPYC).", "Together these used 11 vCPU-minutes."]}}